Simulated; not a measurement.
{"formula": "Cu3Ag", "space_group": "C2/m", "property": "orbital make-up of the electronic states", "method": {"name": "r²SCAN, with Löwdin's projections of the states", "program": "our DFT code", "known_error": "In our tests on 61 crystals, our DFT code and VASP agreed within 0.05 eV on a centre and 1 point on a share nine times in ten, but another choice of orbitals often changes a share by 10 to 60% of itself, and typically moves a centre by 0.1 eV, or by 0.3 for an early metal's d and 0.7 for a metal's p."}, "notes": ["Our DFT code projects the states on free atoms' orbitals, made orthogonal by Löwdin's method, and our own script averages over energy, so counts and shares are approximate.", "A shell's centre is the mean energy of the middle 80% of its filled states, over all its element's atoms, and its marks are the means around their 10% and 90% points. Its count includes its share of the bonds, so a formally empty shell has one too.", "Energies are from the Fermi level, and states are counted down to −12 eV. A shell may have gaps between its marks, so its centre is a mean and needn't be a level. Weight in a distant band can pull a mark far out, and the centre too.", "Densities of states are of both spins, and are converged to about 5%, except beside narrow peaks and in dips. Those at the Fermi level are averaged over about 0.1 eV, so beside a steep edge they take in its tail."], "caution": "Some of these results are doubtful; see the notes after them.", "values": {"filled_shells": {"Cu 3d": {"electrons_per_atom": 9.8, "centre_eV": -2.77, "lower_mark_eV": -4.2, "upper_mark_eV": -1.8}, "Ag 4d": {"electrons_per_atom": 9.8, "centre_eV": -5.38, "lower_mark_eV": -6.6, "upper_mark_eV": -3.0}}, "states_at_the_fermi_level_per_eV_per_atom": 0.28, "mean_states_per_eV_per_atom_in_ranges_from_the_fermi_level": {"−1.5 to 0 eV": 0.32, "−0.3 to 0 eV": 0.28, "0 to 0.3 eV": 0.27, "0 to 1.5 eV": 0.26}, "shares_at_the_fermi_level_percent": {"Cu 3d": 25, "Ag 4d": 5, "the rest": 70}, "states_at_the_fermi_level_per_eV_per_atom_of_its_element": {"Cu 3d": 0.095, "Ag 4d": 0.052}}, "structure": {"cell": {"a": 17.12, "b": 2.682, "c": 4.534, "beta": 93.01}, "sites": [["Cu", "2a", 0, 0, 0], ["Cu", "2d", 0, 0.5, 0.5], ["Cu", "4i", 0.1214, 0, 0.3649], ["Cu", "4i", 0.2559, 0, 0.7347], ["Ag", "4i", 0.3723, 0, 0.1367]], "relaxed_in": "r²SCAN", "starting_structure": "a calculated one from the Open Quantum Materials Database"}, "ground_state": {"method": "r²SCAN", "program": "our DFT code", "energy_above_hull_meV_per_atom": 109, "magnetic_order": "none"}, "notes_on_the_results": {"notes": ["Within 1.5 eV of the Fermi level the density of states, per eV and atom and averaged over about 0.1 eV, is highest (0.45) at the lower end of that range. Within 1.5 eV of the Fermi level it is lowest (0.25) at +1.20 eV.", "The rest of the states lies in shells that aren't named, such as most elements' outer s, or in no orbital, as between the atoms. At the Fermi level it is so large that the named shells are a poor description. Most metals' empty p shells aren't projected on, so their neighbours' counts and shares take in part of that weight.", "The remaining notes are on the crystal's structure and ground state.", "Another structure of this formula, one from OQMD in space group P4/nmm, lies 51 meV per atom below the crystal."]}, "run_times": {"this_property": ["Our DFT code, r²SCAN single point with density of states (8 atoms, 1,352 k-points, 9,375-point k-mesh for the density of states): 80 s on 16 vCPUs (Intel Xeon)."]}}